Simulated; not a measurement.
{"formula": "Cs3Br2F", "space_group": "Cmcm", "property": "spin–orbit splittings at the band edges", "method": {"name": "r²SCAN with spin–orbit coupling", "program": "dft", "known_error": "In our tests on 11 semiconductors with no atom heavier than tellurium, r²SCAN's split-off energies were typically 5% under the measured ones (in Carrier and Wei, arXiv:cond-mat/0403409), while its gaps are usually too narrow, and its spin splittings have had only one test against measurement (Sakano et al., arXiv:1205.3005)."}, "notes": ["The bands, and so the gap, were made self-consistent with spin–orbit coupling, with no atom moved.", "The crystal has an inversion, which with time reversal keeps every level twofold, so no band's spins are split.", "The remaining notes are on the crystal's structure and ground state.", "The gap of a halide in r²SCAN+rVV10 is typically 25 to 35% too narrow, by our tests."], "structure": {"cell": {"a": 4.566, "b": 24.963, "c": 8.174}, "sites": [["Cs", "4c", 0, 0.2171, 0.25], ["Cs", "8f", 0, 0.4175, 0.0111], ["Br", "4c", 0, 0.0065, 0.25], ["Br", "4c", 0, 0.8303, 0.25], ["F", "4c", 0, 0.6535, 0.25]], "relaxed_in": "r²SCAN+rVV10", "starting_structure": "a calculated one from the Alexandria database"}, "values": {"r²SCAN_gap_without_the_coupling_eV": 4.51, "r²SCAN_gap_with_the_coupling_eV": 4.44, "valence_top_at": "Γ", "conduction_bottom_at": "Γ", "valence_spin_splitting_meV": 0, "valence_spin_splitting_coefficient_α_eV_Å": 0, "conduction_spin_splitting_meV": 0, "conduction_spin_splitting_coefficient_α_eV_Å": 0}, "ground_state": {"method": "r²SCAN+rVV10", "program": "dft", "energy_above_hull_meV_per_atom": 49, "magnetic_order": "none"}, "notes_on_the_results": {"notes": ["Without the coupling, neither edge is a threefold level that lies clear of the other bands, so no split-off energy is given."]}, "run_times": {"this_property": ["r²SCAN single point, 2 runs (12 atoms): 11 s (20 k-points) and 18 s (135 k-points) on 4 vCPUs (Intel Xeon).", "r²SCAN single point with band energies (12 atoms, 20 k-points, bands at 64 k-points): 10 s on 16 vCPUs (Intel Xeon).", "r²SCAN single point with band energies (12 atoms, 20 k-points, bands at 5 k-points): 8 s on 4 vCPUs (Intel Xeon).", "r²SCAN+SOC single point with band energies (12 atoms, 20 k-points, with a search for the band edges over many further k-points): 20 s on 16 vCPUs (Intel Xeon).", "Together these used 10 vCPU-minutes."]}}